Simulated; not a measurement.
{"formula": "BaRhF5", "space_group": "P2_12_12_1", "property": "band gap under pressure", "method": {"name": "r²SCAN, from cells of slightly less and more volume with the shape and atoms relaxed, at 0 K", "program": "dft", "known_error": "In our tests of r²SCAN on nine mostly stiff crystals without moments, the gap's dE/d ln V was on average 1.0 eV from the measured one and its dE/dP 7 meV per GPa, though a soft crystal's error per GPa can be many times that."}, "notes": ["The remaining notes are on the crystal's structure and ground state.", "In our tests on compounds of Rh, Ir, Pd, Pt or Au with oxygen or a halogen, the gap in r²SCAN was typically 30 to 50% narrower than HSE06's, which may itself be too wide."], "values": {"gap_slope_with_pressure_meV_per_GPa": 22.5, "gap_slope_with_log_volume_eV": -1.22, "least_direct_gap_slope_with_log_volume_eV": -1.26, "hydrostatic_bulk_modulus_GPa": 54.5}, "structure": {"cell": {"a": 4.896, "b": 5.75, "c": 14.093}, "sites": [["Ba", "4a", 0.224, 0.1652, 0.1579], ["Rh", "4a", 0.1703, 0.1502, 0.4161], ["F", "4a", 0.003, 0.3893, 0.5011], ["F", "4a", 0.0197, 0.8918, 0.4906], ["F", "4a", 0.1476, 0.6632, 0.1672], ["F", "4a", 0.1871, 0.0811, 0.8262], ["F", "4a", 0.1964, 0.5934, 0.8333]], "relaxed_in": "r²SCAN", "starting_structure": "a guess, made by putting other elements into another crystal's structure, and relaxing or resizing it with learned potentials"}, "ground_state": {"method": "r²SCAN", "program": "dft", "energy_above_hull_meV_per_atom": 0, "band_gap_eV": 2.2, "magnetic_order": "none"}, "notes_on_the_results": {"notes": ["With 2% less and more volume (steps of 0.02 in ln V), and the shape and atoms relaxed, the pressure changes by +1.17 and −1.01 GPa, which is a bulk modulus of 54.5 GPa. Each 1% of volume changes a by 0.52%, b by 0.28% and c by 0.19%.", "The r²SCAN gap changes by +25 meV when squeezed and by −24 meV when stretched, so dE/d ln V is −1.22 eV and dE/dP is 22.5 meV per GPa.", "The least direct gap changes by +25 meV when squeezed and by −25 meV when stretched, so its dE/d ln V is −1.26 eV and its dE/dP is 23.2 meV per GPa."]}, "run_times": {"this_property": ["r²SCAN relaxation in a fixed cell, 8 runs (28 atoms, 100 k-points): from 20 s (3 steps) to 46 s (5 steps) on 16 vCPUs (AMD EPYC), summing to 4.5 min.", "r²SCAN single point with band energies, 3 runs (28 atoms, 24 k-points, bands at 54 k-points): 23 to 26 s each on 16 vCPUs (AMD EPYC), summing to 73 s.", "Together these used 91 vCPU-minutes."]}}